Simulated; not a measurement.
{"formula": "BaZnB2O5", "space_group": "C2", "property": "Seebeck coefficient against doping and temperature", "of": {"carriers": "holes"}, "method": {"name": "Boltzmann equation at a constant relaxation time, on r²SCAN's bands with spin–orbit coupling", "program": "The DFT code and BoltzTraP2 26.3.1", "known_error": "In our only tests with gaps over 1 eV in r²SCAN, on three oxides and TiCoSb, whose gaps reach 2.2 eV, it fell short of all 14 measured coefficients, typically by a third."}, "notes": ["BoltzTraP2 interpolated the bands from 329 k-points that symmetry leaves distinct, and misses further points near the edges by about 1 meV.", "Each mass is that of one parabolic band with as many holes and the same conductivity or Seebeck coefficient.", "The values without an axis are for grains of all orientations side by side. In so low a symmetry the axes are the conductivity's principal ones, which are found anew at each doping and temperature.", "While one sign of carrier conducts, the coefficient depends on how the relaxation time changes with energy, and not on its length. The second set of values has scattering in proportion to the density of states, which in doped crystals missed measurements by more, nearly always falling short, and sometimes had the wrong sign.", "Doping only moves the Fermi level in the static crystal's bands, which is crude at 10²¹ per cm³. Phonon drag and polarons are left out, and whether the crystal can be so doped or so heated isn't calculated.", "The remaining notes are on the crystal's structure and ground state.", "The gap in r²SCAN is typically 20 to 30% too narrow, by our tests."], "caution": "Some of these results are doubtful; see the notes after them.", "values": {"net_doping_per_cm3": [1e+18, 1e+19, 1e+20, 1e+21], "seebeck_coefficient_microvolt_per_K": {"300 K": [736, 538, 341, 152], "600 K": [799, 600, 402, 204], "900 K": [821, 622, 424, 223]}, "seebeck_coefficient_with_scattering_by_density_of_states_microvolt_per_K": {"300 K": [680, 482, 288, 115], "600 K": [766, 568, 370, 178], "900 K": [804, 606, 407, 211]}, "seebeck_coefficient_by_axis_microvolt_per_K": {"best conducting": {"300 K": [739, 541, 344, 155], "600 K": [800, 602, 403, 205], "900 K": [820, 621, 423, 222]}, "second": {"300 K": [732, 534, 337, 147], "600 K": [794, 596, 398, 200], "900 K": [818, 620, 422, 222]}, "third": {"300 K": [744, 546, 350, 170], "600 K": [822, 623, 425, 229], "900 K": [843, 644, 446, 245]}}, "conductivity_over_relaxation_time_1e18_per_ohm_m_s": {"300 K": [0.0079, 0.079, 0.78, 7.4], "600 K": [0.0063, 0.063, 0.63, 6.0], "900 K": [0.0051, 0.051, 0.51, 4.8]}, "conductivity_over_relaxation_time_by_axis_1e18_per_ohm_m_s": {"best conducting": {"300 K": [0.012, 0.12, 1.2, 11], "600 K": [0.0099, 0.099, 0.98, 9.3], "900 K": [0.0079, 0.079, 0.79, 7.5]}, "second": {"300 K": [0.01, 0.1, 1.0, 9.5], "600 K": [0.008, 0.08, 0.79, 7.4], "900 K": [0.0063, 0.063, 0.62, 5.9]}, "third": {"300 K": [0.0013, 0.013, 0.12, 1.2], "600 K": [0.0012, 0.012, 0.12, 1.1], "900 K": [0.001, 0.01, 0.1, 1.0]}}, "fermi_level_below_the_valence_band_top_eV": {"300 K": [-0.16, -0.1, -0.03, 0.04], "600 K": [-0.37, -0.25, -0.13, 0.0], "900 K": [-0.6, -0.42, -0.24, -0.05]}, "conductivity_mass_in_electron_masses": {"300 K": [3.6, 3.6, 3.6, 3.8], "600 K": [4.4, 4.5, 4.5, 4.7], "900 K": [5.5, 5.5, 5.6, 5.9]}, "seebeck_mass_in_electron_masses": {"300 K": [6.6, 6.6, 6.5, 6.2], "600 K": [5.3, 5.3, 5.3, 5.0], "900 K": [4.2, 4.2, 4.2, 3.9]}, "highest_power_factor_over_relaxation_time_1e10_W_per_m_K2_s": {"300 K": 17, "600 K": 25, "900 K": 24}, "doping_at_that_power_factor_per_cm3": {"300 K": 9e+20, "600 K": 1e+21, "900 K": 1e+21}, "seebeck_coefficient_at_that_power_factor_microvolt_per_K": {"300 K": 164, "600 K": 204, "900 K": 223}, "gap_of_these_bands_eV": 4.16}, "structure": {"cell": {"a": 6.281, "b": 9.171, "c": 4.164, "beta": 99}, "sites": [["Ba", "2a", 0, 0, 0], ["Zn", "2b", 0, 0.4027, 0.5], ["B", "4c", 0.1725, 0.6915, 0.3748], ["O", "2b", 0, 0.7593, 0.5], ["O", "4c", 0.1999, 0.2776, 0.7821], ["O", "4c", 0.2122, 0.5465, 0.4103]], "relaxed_in": "r²SCAN", "starting_structure": "a calculated one, made by putting other elements into a structure from the Materials Project or the Crystallography Open Database and relaxing it with the learned potential PET-OMat"}, "ground_state": {"method": "r²SCAN", "program": "dft", "energy_above_hull_meV_per_atom": 9, "magnetic_order": "none"}, "notes_on_the_results": {"notes": ["The bands have a gap of 4.16 eV, against a gap of 4.17 eV without spin–orbit coupling.", "Within 0.3 eV of their top, the valence bands have maxima at a point near k = (0.67, 0, −0.31) (2 valleys, in one spin–orbit branch) and at the zone-boundary point k = (0, 1, 0) (one valley, in one spin–orbit branch, 0.01 eV lower). Here k is in the reciprocal axes of the conventional cell. Valleys with a barrier of under 15 meV between them count as one. Where the coupling parts the spins, a valley that is named for a point may lie beside it.", "The highest power factor is sought among the dopings of 10¹⁷ to 10²¹ per cm³ that give the coefficient the carriers' own sign, and leave the Fermi level within 0.5 eV of the gap. At 600 and 900 K it is still rising at one of those limits."]}, "run_times": {"this_property": ["r²SCAN+SOC single point with band energies, 3 runs (9 atoms, 80 k-points): from 10 s (bands at 46 k-points) to 28 s (bands at 226 k-points) on 16 vCPUs (AMD EPYC), summing to 51 s.", "BoltzTraP2, band interpolation and Boltzmann transport (9 atoms, 8 bands, 329 irreducible k-points): 8 s on 4 vCPUs (AMD EPYC).", "BoltzTraP2, band interpolation and search for valleys (9 atoms, 8 bands, 329 irreducible k-points): 4 s on 4 vCPUs (AMD EPYC).", "Together these used 14 vCPU-minutes."]}}